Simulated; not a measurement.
{"formula": "Ra2UO4", "space_group": "Pbam", "property": "relaxed structure and formation energy", "method": {"name": "r²SCAN+U (U = 1 eV on uranium)", "program": "dft", "known_error": "On oxides and halides of Ce and uranium in our tests, it missed measured formation enthalpies by 0.04 eV per atom on average."}, "notes": ["DFT took every step of the relaxation. No distortion of lower symmetry was looked for, except any that an order of spins or orbitals brings, so the crystal may be unstable against one.", "The values with spin–orbit coupling rest on a further run, with no atom moved and the spins started along c. All the others leave it out.", "The hull is built from a list of measured and predicted phases of these elements, in the same method. Most of those were relaxed by a learned potential and then loosely by DFT, which in a few left the potential's cell as it was.", "The energies of the metals with a U, and of O₂, F₂ and Cl₂, each have a shift that is fitted to measured formation enthalpies.", "A label such as O1 counts that element's sites, in the structure's order.", "The formation energy is relative to bcc Ra, uranium's fitted energy and O₂'s fitted energy.", "Our list of phases has no other structure of this formula, so none was compared.", "Nearly all the compounds of Ra from which the hull is built are copies of like elements' compounds, so a missing competing phase is likelier than usual.", "The moments on uranium are the spins alone, without the orbital moment, which opposes the spin and is usually as large or larger. The real moments on uranium, and their order, may be quite different, or they may vanish.", "Radium and uranium have no stable isotopes, so this crystal is radioactive.", "Its gap is called direct or indirect in the zone of the magnetic cell, which is twice as large as the crystal's primitive cell and folds its bands.", "The formation energy isn't corrected for spin–orbit coupling.", "In our tests on UO₂, CeO₂ and CeF₃, the gap in r²SCAN+U was about 1 to 3 eV too narrow (against the measured gaps in Chen and Kaltsoyannis, J. Phys. Chem. C 126, 11426, 2022; Lukens et al., Chemical Science, 2023; and Itoh et al., Journal of Luminescence, 2009).", "With spin–orbit coupling a gap in r²SCAN+U is usually too narrow, so it needn't be nearer the real one than the gap without.", "r²SCAN+U can choose the wrong magnetic order, or give one to a crystal that really has none."], "caution": "Some of these results are doubtful; see the notes after them.", "values": {"formation_energy_eV_per_atom": -3.151, "energy_above_hull_meV_per_atom": 6, "band_gap_eV": 0.65, "gap_is_direct": true, "least_direct_gap_eV": 0.65, "density_g_per_cm3": 9.02, "volume_Å3_per_atom": 19.83, "magnetic_order": "antiferromagnetic", "kind_of_order_is_decided_in_this_method": false, "net_moment_μB_per_formula_unit": 0.0, "band_gap_with_spin_orbit_eV": 0.53, "dimensions_of_bonding": 3, "is_polar": false, "nearest_neighbours_Å": {"U–O": 2.18, "Ra–O": 2.76}, "neighbours": {"Ra": "7 O at 2.76 to 3.20 Å", "U": "6 O (2 at 2.18 and 4 at 2.38 Å) [UO₆ octahedron, angles 76 to 104°]", "O1": "2 U at 2.38 Å (104° apart) and 3 Ra (1 at 2.76, 1 at 2.96 and 1 at 3.20 Å)", "O2": "1 U at 2.18 Å and 4 Ra at 2.78 Å"}, "shortest_distances_of_other_pairs_Å": {"Ra–Ra": 3.71, "U–U": 3.75}, "lowest_mixture_of_other_formulas": [{"formula": "RaUO3", "space_group": "Pnma", "share_of_atoms": 0.714, "formation_energy_eV_per_atom": -3.38, "structure_is_by_analogy": true}, {"formula": "RaO", "space_group": "Fm-3m", "share_of_atoms": 0.286, "formation_energy_eV_per_atom": -2.601, "structure_is_by_analogy": true}], "energy_above_that_mixture_meV_per_atom": 6}, "structure": {"cell": {"a": 6.663, "b": 11.097, "c": 3.754}, "sites": [["Ra", "4g", 0.0584, 0.3232, 0], ["U", "2b", 0, 0, 0.5], ["O", "4g", 0.2036, 0.048, 0], ["O", "4h", 0.1333, 0.8207, 0.5]], "relaxed_in": "r²SCAN+U (U = 1 eV on uranium)", "before_relaxation": {"source": "a guess, made by putting other elements into another crystal's structure, with its cell estimated from like compounds, by learned potentials and a fit to DFT's volumes", "space_group": "Pbam", "cell": {"a": 6.759, "b": 10.92, "c": 3.689}, "sites": [["Ra", "4g", 0.0577, 0.3245, 0], ["U", "2b", 0, 0, 0.5], ["O", "4g", 0.2011, 0.0515, 0], ["O", "4h", 0.1382, 0.8187, 0.5]]}}, "notes_on_the_results": {"notes": ["Through its 7 O, Ra shares faces with 2 Ra, edges with 3 Ra and 4 U, and corners with 6 Ra and 2 U. Through its 6 O, U shares edges with 8 Ra and 2 U, and corners with 4 Ra.", "The relaxed crystal is itself among the listed phases, one built by analogy with a form of Ba₂UO₄.", "The magnetic order is undecided, since the lowest states are too close to rank with confidence.", "The gap depends on the order: in r²SCAN+U and on the same k-points, another state, with a net moment of 2.0 μB per formula unit, has a gap that is 0.06 eV narrower.", "Occupations of the f shells' natural orbitals, out of 1 for each spin, with U = 1 eV on uranium: U, majority 0.98 × 2, 0.19, 0.12, 0.09, 0.05, 0.04 and minority 0.12, 0.09, 0.08, 0.04 × 2, 0.03, 0.00. These 5f orbitals are found without spin–orbit coupling, which would mix them, so the real states are combinations of them.", "The electrons with a U may settle in several states, and this is the lowest that a search found in this cell.", "Spin–orbit coupling changes the gap by at most a third, and on average narrows the direct gaps by under a third of the least one, so the bands are taken not to be inverted by it. Its band edges weren't searched for again with spin–orbit coupling, so its gap with that may be too wide."]}, "run_times": {"relaxation_and_ground_state": ["r²SCAN+U single point, 9 runs: from 56 s (14 atoms, 72 k-points, light settings) to 1.7 min (14 atoms, 108 k-points, spin-polarised, light settings) on 4 vCPUs (Intel Xeon), summing to 12 min.", "r²SCAN+U single point, 13 runs (spin-polarised): from 14 s (28 atoms, 36 k-points, light settings) to 5.0 min (28 atoms, 84 k-points) on 16 vCPUs, summing to 15 min.", "r²SCAN+U search for the lowest filling of the orbitals, 2 runs (spin-polarised, light settings): 62 s (14 atoms, 18 k-points) and 81 s (28 atoms, 6 k-points) on 4 vCPUs (Intel Xeon).", "r²SCAN+U relaxation (14 atoms, 72 k-points, spin-polarised, 8 steps): 5.0 min on 16 vCPUs (Intel Xeon).", "r²SCAN+U single point with band energies, 3 runs (28 atoms, spin-polarised): from 2.3 min (84 k-points, bands at 78 k-points) to 3.3 min (84 k-points, bands at 15 k-points) on 16 vCPUs, summing to 8.0 min.", "r²SCAN+U+SOC single point with band energies (28 atoms, 24 k-points, bands at 12 k-points): 21 min on 16 vCPUs (Intel Xeon).", "Together these used 14 vCPU-hours."]}}